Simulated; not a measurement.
{"formula": "C2H2AgClN2S2", "space_group": "P2_12_12_1", "property": "one free layer's structure and bands, and the energy to peel it off the crystal", "method": {"name": "r²SCAN+rVV10, with HSE06 for the gap that is marked so", "program": "dft", "known_error": "In our tests its exfoliation energies lay within the wide scatter of measurements for three crystals and 35% under the one measurement for a fourth, the gaps of 11 monolayers were on average a fifth narrower than tunnelling spectra give on a substrate (which itself narrows them), and the ionisation energies of three dichalcogenides were within 0.15 eV of the usual values on a substrate, so that with the narrow gaps their affinities came out 0.4 to 0.6 eV too large, while wide-gap BN's ionisation energy was 1.5 eV too small. Those tests were all without HSE06."}, "notes": ["The layers touch through hydrogen atoms and may be held by hydrogen bonds, which hold none of the crystals in our tests.", "X lies along the layer's a, and Y along its b.", "The layer's values leave out spin–orbit coupling.", "The shortest contact between the crystal's layers is N–H.", "The layer was relaxed with about 14 Å of vacuum between its images, keeping its symmetry, and wasn't tested for distortions or unstable vibrations. Its cell is converged to about 0.3% by its stress, with any steps made between relaxations in fixed cells.", "The space group and the ground state are the bulk crystal's, as are the sizes of the errors in the later notes, though their warnings about the method hold for the layer too.", "The remaining notes are on the crystal's structure and ground state.", "r²SCAN+rVV10 puts Cu's and Ag's filled d levels too high, so such a compound's gap is typically 0.6 to 1.1 eV too narrow, and can close."], "caution": "Some of these results are doubtful; see the notes after them.", "values": {"exfoliation_energy_meV_per_Å2": 19.7, "exfoliation_energy_meV_per_atom": 32, "layer_band_gap_eV": 2.5, "layer_gap_is_direct": false, "layer_least_direct_gap_eV": 2.79, "layer_valence_top_at": "Γ", "layer_conduction_bottom_at": "X", "layer_band_gap_hse06_eV": 3.38, "layer_ionisation_energy_eV": 6.04, "layer_electron_affinity_eV": 3.54, "layer_magnetic_order": "none", "layer_thickness_between_outermost_nuclei_Å": 8.42, "layer_strain_when_freed_percent": {"least": -1.0, "greatest": -0.7}, "layer_spacing_in_the_crystal_Å": 9.25, "shortest_contact_between_layers_Å": 2.61}, "structure": {"free_layer": {"layer_group_in_its_standard_setting": "p2_111", "cell": {"a": 3.826, "b": 8.328, "gamma": 90.0}, "columns": ["element", "x", "y", "height_Å"], "atoms": [["Ag", 0.0317, 0.0316, -1.158], ["Ag", 0.9683, 0.5316, 1.158], ["C", 0.5142, 0.4711, -3.611], ["C", 0.2633, 0.6437, -1.92], ["C", 0.7367, 0.1437, 1.92], ["C", 0.4858, 0.9711, 3.611], ["N", 0.5272, 0.6194, -3.985], ["N", 0.3845, 0.7139, -3.033], ["N", 0.6155, 0.2139, 3.033], ["N", 0.4728, 0.1194, 3.985], ["H", 0.6105, 0.3725, -4.208], ["H", 0.4012, 0.8373, -3.15], ["H", 0.5988, 0.3373, 3.15], ["H", 0.3895, 0.8726, 4.208], ["S", 0.3317, 0.439, -2.049], ["S", 0.0735, 0.7374, -0.611], ["S", 0.9265, 0.2374, 0.611], ["S", 0.6683, 0.939, 2.049], ["Cl", 0.5242, 0.0813, -2.898], ["Cl", 0.4758, 0.5813, 2.898]], "relaxed_in": "r²SCAN+rVV10"}, "bulk_crystal": {"cell": {"a": 3.854, "b": 8.415, "c": 18.493}, "sites": [["Ag", "4a", 0.035, 0.0306, 0.1881], ["C", "4a", 0.0315, 0.0264, 0.9415], ["C", "4a", 0.2266, 0.3537, 0.6482], ["N", "4a", 0.0465, 0.8799, 0.962], ["N", "4a", 0.099, 0.2855, 0.5887], ["H", "4a", 0.1313, 0.1227, 0.974], ["H", "4a", 0.0963, 0.1645, 0.58], ["S", "4a", 0.0775, 0.74, 0.2181], ["S", "4a", 0.1583, 0.5565, 0.6422], ["Cl", "4a", 0.0245, 0.4129, 0.9048]], "relaxed_in": "r²SCAN+rVV10", "starting_structure": "a measured one from the Crystallography Open Database"}}, "ground_state": {"method": "r²SCAN+rVV10", "program": "dft", "energy_above_hull_meV_per_atom": 237, "magnetic_order": "none"}, "notes_on_the_results": {"notes": ["Where the edges lie is less sure than the gap, since other valleys may come close.", "In HSE06, by the DFT code, at the same positions and without spin–orbit coupling, the layer's gap is 3.38 eV, indirect by 0.32 eV. The crystal's gap in HSE06 is 3.51 eV."]}, "run_times": {"this_property": ["r²SCAN+rVV10 single point, 6 runs (40 atoms, 36 k-points): 14 to 18 s each on 16 vCPUs (AMD EPYC), summing to 92 s.", "r²SCAN+rVV10 single point, 2 runs (20 atoms, 18 k-points, cell with vacuum): 23 to 28 s each on 4 vCPUs (AMD EPYC).", "r²SCAN+rVV10 relaxation in a fixed cell, 5 runs: from 13 s (20 atoms, 18 k-points, cell with vacuum, 6 steps) to 41 s (40 atoms, 36 k-points, 8 steps) on 16 vCPUs (AMD EPYC), summing to 1.7 min.", "r²SCAN+rVV10 single point with band energies, 3 runs (20 atoms, 18 k-points, cell with vacuum): from 12 s (bands at 10 k-points) to 24 s (bands at 49 k-points) on 16 vCPUs (AMD EPYC), summing to 53 s.", "HSE06 single point with band energies, 2 runs (bands at 2 k-points): 24 s (20 atoms, 18 k-points, cell with vacuum) and 49 s (40 atoms, 24 k-points) on 32 vCPUs (AMD EPYC).", "Together these used 1.8 vCPU-hours."]}}